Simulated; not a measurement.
{"reaction": "[Sn(OH)₄(H₂O)₂] + Cl⁻ + H⁺ ⇌ [SnCl(OH)₃(H₂O)₂] + H₂O", "what": "Exchange of hydroxide, oxide or water for Cl⁻, and a proton, to give Sn(IV) with 1 × chloride, at a net charge of 0", "ligand": {"name": "chloride", "as_a_neutral_molecule": "HCl", "SMILES_without_its_movable_protons,_and_with_its_donors_numbered": "[Cl-:1]"}, "about": "An equilibrium in water at 25 °C and infinite dilution, of the sort that decides what wet etches, cleans and polishes dissolve and keep in solution. A complex here has one central atom, and is given in its lowest form found, with whatever number of bound waters that has. Ions and ligands are crossed to fill series, so many of these species would really precipitate, polymerise or react further, or form too slowly to be seen, and none of that is considered.", "series": ["Exchange of hydroxide, oxide or water for Cl⁻, and a proton, to give M(IV) with 1 × chloride, at a net charge of 0", "Exchange of hydroxide, oxide or water for L, with a charge of −1, and a proton, to give Sn(IV) with 1 × L, at a net charge of 0", "Exchange of hydroxide, oxide or water for Cl⁻, and a proton, to give Sn(IV) with n × chloride, at a net charge of 0", "Exchange of hydroxide, oxide or water for Cl⁻, and a proton, to give Sn(IV) with 1 × chloride, at a net charge of q"], "method": {"solvent": "There are two models of the water, both inside a continuum. The fuller one gives each solute 12 explicit outer waters, beyond any that are bound to its centre. The other has no outer waters. The continuum has no hydrogen bonds, and hydrates small or highly charged ions too weakly, so without outer waters a reaction that neutralises charge is often too favourable by many powers of ten.", "structures": "The learned potential OrbMol-v2, with a cheap continuum and corrections from DFT, searched the number of bound waters, the donors, the protons' places, the shape and the conformation. The lowest forms were then relaxed in B3LYP-D4 by PySCF, in C-PCM water with SMD's radii, with def2-SVP on H to F, def2-TZVP on heavier atoms (less the main groups' f functions), and diffuse functions on N, chalcogens and halogens. They were ranked by their free energy in ωB97M-V, the main method, less 8 kJ/mol for each bound water, which is our estimate of its gain from outer waters. The lowest was given outer waters, as were any close second and any likely form with one or two more bound waters, which may last only among outer ones. The lowest of those was then taken, by that method and the potential's vibrations, or by DFT's own where those were in doubt. It's used in every method. The model with no outer waters uses the form from which that cluster was begun, which needn't be its own lowest. Except under its clusters, a species is described below as it is with no outer waters.", "outer_waters": "The learned potential searched about 250 arrangements of the outer waters on that form, and B3LYP-D4 relaxed the whole of the likeliest cluster in which the solute keeps its protons and ligands. Its vibrations are from one-sided differences of DFT's forces, less the potential's estimate of their anharmonic error. A solute X has the chemical potential of X(H₂O)₁₂, less that of (H₂O)₁₂ at a twelfth of the liquid's concentration. One minimum so stands for the liquid's many arrangements. Bound waters may come off as it relaxes, which leaves more than 12 outer ones, and those further ones are subtracted at water's own chemical potential. The solute's conformation isn't searched again among the waters, so it may keep an inner hydrogen bond that they would really open. A free ligand, or an ion with only water's ligands, usually has the mean of two or three independent searches. Any CCSD(T) value with outer waters is ωB97M-V's, plus what CCSD(T) changes in the reaction without them, in which each proton is for this counted as H₃O⁺ less H₂O. There is none if a species has another form among the waters.", "free_energies": "All methods share the terms for nuclear motion: a rigid rotor with B3LYP-D4's unscaled harmonic vibrations, from differences of its forces, with Grimme's free-rotor entropy for modes under about 100 cm⁻¹. Small imaginary wavenumbers, which waters' nearly free turns often give, count as real. The terms include the spin's multiplicity and the symmetry number, which for a complex and its clusters is that of its donors on the nearest ideal polyhedron, halved if it's chiral and its ligand isn't. A linear complex has the whole molecule's, if that is larger. Other forms, conformers and orbital degeneracy aren't counted. Solutes are at 1 mol/L, and water is the pure liquid.", "energies": "Final energies are single points by PySCF, in the def2-TZVPD basis with density fitting, in SMD's continuum of water at 25 °C, with SMD18's radii for Br and I and at least 2 Å for each metal. Elements past Kr have def2's scalar-relativistic core potentials, and there is no other relativity, no spin–orbit coupling and no counterpoise correction. The second continuum is C-PCM, with 1.2 times the van der Waals radii (1.32 Å for H, and at least 2.4 Å for metals) and no surface tensions. The values in a vacuum are on the same structures. There most ions with two or more negative charges don't bind their last electrons, which only the basis holds in. CCSD(T) is a composite estimate of its basis limit in a vacuum, with ωB97M-V's solvation energy added: Hartree–Fock in quadruple zeta, MP2's correlation extrapolated from triple and quadruple zeta (both by PySCF), and Psi4's DLPNO-CCSD(T) less its local MP2 in triple zeta, with its normal cut-offs, but for a tight one on pairs and looser ones on triples. The bases are jun-cc-pV(n+d)Z for H, B to F and Al to Cl, cc-pwCVnZ for the d block, and aug-cc-pwCVnZ less its highest diffuse shell for the heavier p block, with core potentials from Cu on. The d block's outer cores and the heavier p block's d shells are correlated, and other cores are frozen. On 14 small reactions of ours, the local approximation was 0.014 eV (0.6% of their mean size) from canonical CCSD(T) on average, and at most 0.04 eV (3%), and bound every complex a little too weakly.", "water": "With outer waters, a water molecule's chemical potential is the step from (H₂O)₁₂ to (H₂O)₁₃, by the means of about 16 searches of each. Without them, it's that of one molecule in the continuum, at 55.34 mol/L.", "protons": "With outer waters, the proton's chemical potential is calculated, as the step from (H₂O)₁₂ to H⁺(H₂O)₁₂. Without them it isn't calculated: its hydration free energy is −1112.5 kJ/mol, which Tissandier and colleagues derived from measurements (as given by Kelly, Cramer and Truhlar, J. Phys. Chem. B 111, 408).", "properties": "Charges, spins and Wiberg's bond orders are of ωB97M-V's orbitals in SMD, in intrinsic atomic orbitals that are built on the free atoms' Hartree–Fock orbitals. The frontier levels are that calculation's too, where the lowest empty one is often a diffuse state, and the dipole is about the centre of mass.", "tests": "Of 464 species that were searched again with twice the starts, 13 came out over 14 kJ/mol lower with outer waters, which is 2.5 powers of ten in a constant, and 13 as much higher. The largest fall was 25 kJ/mol. Of 925 searches of outer waters on ions that had several, 1 ended over 25 kJ/mol above their middle one, or the lower of two. Such a stray is left out, but wouldn't be noticed in a complex with a ligand, which nearly always has only one. In 189 reactions with no outer waters, ωB97M-V/def2-QZVPPD was 2.9 kJ/mol from the main method on average (4.2% of their free energies' mean size). In 189 reactions with no outer waters, ωB97M-V by Psi4 was 0.9 kJ/mol from the main method on average (1.3% of their free energies' mean size).", "runs": "The runs below include those on rival forms, whose warnings needn't apply to the forms that are used."}, "results": [{"model": "with 12 outer waters", "equation": "[Sn(OH)₄(H₂O)₂] + Cl⁻ + H⁺ ⇌ [SnCl(OH)₃(H₂O)₂] + H₂O", "known_error": "We found too few measured constants of this sort to check it. As a rough guide, this is the check of our binding constants. Against 553 binding constants that were measured, or follow from measured constants, ωB97M-V's values with 12 outer waters were 2.5 powers of ten off on average (50% of their mean size), with a mean error of +1.8.", "scatter": "Independent searches of one solute's outer waters scatter by about 6 kJ/mol, which here is a standard deviation of about 1.3 in the value.", "log₁₀ K of exchange": {"ωB97M-V": 3.7, "PBE0-D3(BJ)": 3.5, "r²SCAN-D4": 2.4, "CCSD(T)": 5.0}, "agreement": "The 4 methods agree in sign, and span 2.6, or 70% of ωB97M-V's value. They share the structures and the model of the water, whose errors aren't in that spread."}, {"model": "with no outer waters", "equation": "[Sn(OH)₄(H₂O)₂] + Cl⁻ + H⁺ ⇌ [SnCl(OH)₃(H₂O)₂] + H₂O", "known_error": "We found too few measured constants of this sort to check it. As a rough guide, this is the check of our binding constants. Against 553 binding constants that were measured, or follow from measured constants, ωB97M-V's values with no outer waters were 9.3 powers of ten off on average (185% of their mean size), with a mean error of +9.3.", "log₁₀ K of exchange": {"ωB97M-V": 9.6, "PBE0-D3(BJ)": 13.2, "r²SCAN-D4": 11.8, "LC-ωPBE-D3(BJ)": 12.9, "CCSD(T)": 12.5}, "agreement": "The 5 methods agree in sign, and span 3.6, or 37% of ωB97M-V's value. They share the structures and the model of the water, whose errors aren't in that spread.", "in_another_continuum": {"ωB97M-V in C-PCM": 6.3}}], "free_energy's_parts_kJ_per_mol": {"ωB97M-V energy in a vacuum": -1447.5, "ωB97M-V SMD solvation": 237.2, "the protons' cited hydration": 1112.5, "B3LYP-D4 nuclear motion, with spin and symmetry": 42.8, "total with no outer waters": -55.0, "ωB97M-V change to the model with outer waters": 33.6, "total with 12 outer waters": -21.3}, "species": [{"species": "[Sn(OH)₄(H₂O)₂]", "spin": "singlet", "coordination_number": 6, "shape": "distorted octahedral", "opposite_each_other": ["H₂O and OH", "H₂O and OH", "OH and OH"], "bonds_to_the_centre": [{"donor": "OH", "B3LYP-D4_lengths_Å": [2.021, 2.025, 2.031, 2.033], "ωB97M-V_bond_orders": [0.61, 0.6, 0.59, 0.59]}, {"donor": "H₂O", "B3LYP-D4_lengths_Å": [2.294, 2.31], "ωB97M-V_bond_orders": [0.26, 0.26]}], "ωB97M-V_charges_e": {"Sn": 1.96, "OH, on average": -0.58, "H₂O, on average": 0.17}, "most_positive_proton": {"on": "O", "ωB97M-V_charge_e": 0.441, "B3LYP-D4_bond_length_Å": 0.973}, "ωB97M-V_levels_eV": {"highest filled": -10.799, "lowest empty": 0.226}, "ωB97M-V_dipole_D": 6.47, "ωB97M-V_SMD_solvation_energy_kJ_per_mol": -150.7, "CCSD_T1_diagnostic": 0.0139, "B3LYP-D4_zero_point_energy_kJ_per_mol": 263.0, "symmetry_number": 2, "searched": {"relaxations by the learned potential": 264, "constitutions ranked by DFT": 7, "forms that DFT began to relax": 6}, "other_forms": [{"form": "[Sn(OH)₄(H₂O)]", "spin": "singlet", "shape": "trigonal bipyramidal", "donors": {"OH": 4, "H₂O": 1}, "free_energy_above_it_with_no_outer_waters_kJ_per_mol": {"ωB97M-V": 6.1, "PBE0-D3(BJ)": 0.9, "r²SCAN-D4": 8.9, "LC-ωPBE-D3(BJ)": 1.5}}, {"form": "[Sn(OH)₄]", "spin": "singlet", "shape": "tetrahedral", "donors": {"OH": 4}, "free_energy_above_it_with_no_outer_waters_kJ_per_mol": {"ωB97M-V": 16.1, "PBE0-D3(BJ)": 5.6, "r²SCAN-D4": 22.8, "LC-ωPBE-D3(BJ)": 7.2}}], "its_clusters_with_outer_waters": [{"hydrogen_bonds_given_to_the_outer_waters": 7, "hydrogen_bonds_taken_from_them": 8, "ωB97M-V_charge_on_them_e": -0.06, "B3LYP-D4_bonds_to_the_centre_Å": {"OH": [2.044, 2.057, 2.064, 2.069], "H₂O": [2.174, 2.203]}, "ωB97M-V_chemical_potential_less_that_with_no_outer_waters_kJ_per_mol": -13.4}, {"hydrogen_bonds_given_to_the_outer_waters": 8, "hydrogen_bonds_taken_from_them": 7, "ωB97M-V_charge_on_them_e": -0.03, "B3LYP-D4_bonds_to_the_centre_Å": {"OH": [2.028, 2.057, 2.068, 2.069], "H₂O": [2.182, 2.188]}, "ωB97M-V_chemical_potential_less_that_with_no_outer_waters_kJ_per_mol": -26.0}, {"hydrogen_bonds_given_to_the_outer_waters": 7, "hydrogen_bonds_taken_from_them": 8, "ωB97M-V_charge_on_them_e": -0.12, "B3LYP-D4_bonds_to_the_centre_Å": {"OH": [2.037, 2.054, 2.064, 2.07], "H₂O": [2.174, 2.179]}, "ωB97M-V_chemical_potential_less_that_with_no_outer_waters_kJ_per_mol": -25.1}]}, {"species": "Cl⁻", "spin": "singlet", "ωB97M-V_most_negative_donor's_charge_e": -1.0, "ωB97M-V_levels_eV": {"highest filled": -8.9, "lowest empty": 2.17}, "ωB97M-V_dipole_D": 0.0, "ωB97M-V_SMD_solvation_energy_kJ_per_mol": -269.7, "CCSD_T1_diagnostic": 0.0066, "B3LYP-D4_zero_point_energy_kJ_per_mol": 0.0, "symmetry_number": 1, "its_clusters_with_outer_waters": [{"hydrogen_bonds_given_to_the_outer_waters": 0, "hydrogen_bonds_taken_from_them": 4, "ωB97M-V_charge_on_them_e": -0.25, "ωB97M-V_chemical_potential_less_that_with_no_outer_waters_kJ_per_mol": -32.2}, {"hydrogen_bonds_given_to_the_outer_waters": 0, "hydrogen_bonds_taken_from_them": 4, "ωB97M-V_charge_on_them_e": -0.27, "ωB97M-V_chemical_potential_less_that_with_no_outer_waters_kJ_per_mol": -30.5}, {"hydrogen_bonds_given_to_the_outer_waters": 0, "hydrogen_bonds_taken_from_them": 4, "ωB97M-V_charge_on_them_e": -0.26, "ωB97M-V_chemical_potential_less_that_with_no_outer_waters_kJ_per_mol": -31.9}]}, {"species": "[SnCl(OH)₃(H₂O)₂]", "spin": "singlet", "coordination_number": 6, "shape": "distorted octahedral", "opposite_each_other": ["Cl and H₂O", "H₂O and OH", "OH and OH"], "bonds_to_the_centre": [{"donor": "Cl", "B3LYP-D4_lengths_Å": [2.44], "ωB97M-V_bond_orders": [0.65]}, {"donor": "OH", "B3LYP-D4_lengths_Å": [2.016, 2.018, 2.028], "ωB97M-V_bond_orders": [0.61, 0.61, 0.6]}, {"donor": "H₂O", "B3LYP-D4_lengths_Å": [2.265, 2.3], "ωB97M-V_bond_orders": [0.28, 0.26]}], "ωB97M-V_charges_e": {"Sn": 1.84, "Cl": -0.52, "H₂O, on average": 0.18, "OH, on average": -0.56}, "most_positive_proton": {"on": "O", "ωB97M-V_charge_e": 0.443, "B3LYP-D4_bond_length_Å": 0.973}, "ωB97M-V_levels_eV": {"highest filled": -10.717, "lowest empty": 0.124}, "ωB97M-V_dipole_D": 9.71, "ωB97M-V_SMD_solvation_energy_kJ_per_mol": -152.3, "CCSD_T1_diagnostic": 0.0134, "B3LYP-D4_zero_point_energy_kJ_per_mol": 232.4, "symmetry_number": 1, "searched": {"relaxations by the learned potential": 264, "constitutions ranked by DFT": 7, "forms that DFT began to relax": 6}, "other_forms": [{"form": "[SnCl(OH)₃(H₂O)]", "spin": "singlet", "shape": "trigonal bipyramidal", "donors": {"Cl": 1, "H₂O": 1, "OH": 3}, "free_energy_above_it_with_no_outer_waters_kJ_per_mol": {"ωB97M-V": 4.6, "PBE0-D3(BJ)": -0.6, "r²SCAN-D4": 7.8, "LC-ωPBE-D3(BJ)": 0.4}}], "B3LYP-D4_harmonic_wavenumbers_cm⁻¹": "33i 36 98 109 111 132 149 160 162 174 182 192 200 209 269 284 307 466 480 521 543 574 646 670 843 872 893 1562 1572 3724 3728 3779 3783 3788 3802 3803", "B3LYP-D4_atoms_Å": "Sn 0.000 0.000 0.000; Cl 0.848 -1.396 -1.813; O -0.591 1.407 1.673; O 2.093 0.024 0.954; O -1.956 0.083 -0.527; O -0.163 -1.436 1.406; O 0.630 1.756 -0.770; H 1.021 1.621 -1.648; H -0.475 1.052 2.572; H 2.506 0.905 0.944; H -1.042 -1.842 1.339; H -2.116 -0.389 -1.359; H 2.135 -0.287 1.875; H -0.155 2.277 1.664", "its_clusters_with_outer_waters": [{"hydrogen_bonds_given_to_the_outer_waters": 5, "hydrogen_bonds_taken_from_them": 6, "ωB97M-V_charge_on_them_e": 0.0, "B3LYP-D4_bonds_to_the_centre_Å": {"Cl": [2.453], "OH": [2.042, 2.056, 2.058], "H₂O": [2.173, 2.183]}, "ωB97M-V_chemical_potential_less_that_with_no_outer_waters_kJ_per_mol": -21.4}], "the_first_cluster's_B3LYP-D4_atoms_Å": "Sn 0.000 0.000 0.000; Cl 0.964 -1.625 -1.565; O -0.746 1.466 1.419; O 1.802 -0.020 1.233; O -1.856 0.100 -0.885; O -0.610 -1.454 1.319; O 0.802 1.595 -0.993; H 0.778 1.447 -1.972; H -0.999 1.046 2.291; H 2.392 0.752 1.022; H -1.398 -1.896 0.961; H -1.871 -0.366 -1.736; H 1.638 0.018 2.239; H -0.126 2.236 1.620; O -4.096 0.150 3.153; H -4.366 1.080 3.126; H -4.077 -0.140 2.204; O 2.941 2.274 0.425; H 3.806 2.403 0.010; H 2.280 2.140 -0.306; O -2.658 2.638 -1.538; H -1.943 3.222 -1.205; H -2.382 1.732 -1.250; O 0.619 1.246 -3.710; H 0.531 0.289 -3.835; H -0.277 1.619 -3.911; O 0.819 3.557 1.801; H 0.447 3.991 1.000; H 1.696 3.242 1.500; O -1.389 -0.050 3.516; H -1.188 -0.742 2.839; H -2.375 0.033 3.510; O -1.808 2.441 -4.127; H -2.460 1.935 -4.634; H -2.190 2.518 -3.213; O 1.440 0.085 3.805; H 0.473 0.143 3.935; H 1.687 -0.825 4.110; O -3.937 -0.796 0.602; H -3.183 -0.456 0.052; H -4.731 -0.647 0.067; O -0.335 4.007 -0.683; H 0.028 4.615 -1.344; H 0.114 3.131 -0.848; O 2.169 -2.477 4.367; H 1.802 -2.871 3.533; H 1.689 -2.914 5.087; O 1.132 -3.392 2.021; H 1.808 -3.442 1.329; H 0.509 -2.677 1.722"}], "run_times": ["a search by a learned potential (OrbMol-v2, with a cheap continuum), with single points by B3LYP-D4 in C-PCM water in PySCF, 3 runs (3 to 17 atoms): 18 to 136 s each on 8 vCPUs (AMD EPYC, Intel Xeon).", "relaxation of the likeliest forms by B3LYP-D4 in C-PCM water, in PySCF, 2 runs (14 to 15 atoms): 237 to 332 s each on 8 vCPUs (AMD EPYC).", "a search by a learned potential (OrbMol-v2, with a cheap continuum), with single points and forces by B3LYP-D4 in C-PCM water in PySCF, 2 runs (14 to 15 atoms): 113 to 153 s each on 8 vCPUs (AMD EPYC).", "relaxation of the likeliest forms by B3LYP-D4 in C-PCM water, in PySCF (3 atoms): 17 s on 4 vCPUs (AMD EPYC).", "vibrations by B3LYP-D4 in C-PCM water, in PySCF, 4 runs (3 to 12 atoms): 5 to 327 s each on 4 vCPUs (AMD EPYC, Intel Xeon).", "def2-TZVPD single points in PySCF, in four functionals in SMD water, and in ωB97M-V also in C-PCM and a vacuum, 10 runs (1 to 15 atoms): 9 to 237 s each on 4 vCPUs (AMD EPYC).", "vibrations by B3LYP-D4 in C-PCM water, in PySCF, 2 runs (14 to 15 atoms): 145 to 179 s each on 16 vCPUs (AMD EPYC, Intel Xeon).", "a search of outer waters by a learned potential (OrbMol-v2, with a cheap continuum), 7 runs (37 to 51 atoms): 419 to 860 s each on 32 vCPUs (AMD EPYC, Intel Xeon).", "relaxation with outer waters by B3LYP-D4 in C-PCM water, in PySCF, 7 runs (37 to 51 atoms): 310 to 753 s each on 16 vCPUs (AMD EPYC, Intel Xeon).", "vibrations with outer waters by B3LYP-D4 in C-PCM water, in PySCF, 11 runs (37 to 51 atoms): 642 to 1,771 s each on 32 vCPUs (AMD EPYC, Intel Xeon).", "def2-TZVPD single points in PySCF, in three functionals in SMD water, 4 runs (50 to 51 atoms): 943 to 1,234 s each on 16 vCPUs (AMD EPYC, Intel Xeon).", "single point by B3LYP-D4 in C-PCM water, in PySCF (1 atoms): 11 s on 4 vCPUs (AMD EPYC).", "def2-TZVPD single points in PySCF, in three functionals in SMD water, 3 runs (37 atoms): 535 to 639 s each on 8 vCPUs (AMD EPYC, Intel Xeon)."]}